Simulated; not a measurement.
{"step": "Si(CH3)2(OH)* → Si(CH3)2* + OH*", "face": "Ru(0001)", "about": "Part of a network of reactions for the thermal atomic layer deposition of Ru on itself. The slab was cut from the crystal at rev-vdW-DF2's lattice (a = 2.711, c = 4.276 Å), and is 6.4 Å thick, with its lowest 50% of atoms held. In rev-vdW-DF2's tests of this slab with Cl, CO and an adatom, a finer k-mesh than the energies' moved an energy of adsorption by up to 0.01 eV (0.5%), a wider cell (where the site was the same) by 0.01 eV (0.6%), and more held layers by 0.07 eV (3.3%), where the percentages are of those energies' mean size.", "method": "Plane-wave PAW DFT in our DFT code. rev-vdW-DF2 made the structures and vibrations, from starts that learned potentials proposed, and r²SCAN+rVV10, optB88-vdW and RPBE are single points on those structures. optB88-vdW is close kin to rev-vdW-DF2, so their agreement shows little, and RPBE has no dispersion, so it binds large fragments too weakly. A star marks what is adsorbed. Each fragment is alone in its cell on a clean face, where a film that grows is crowded and rough. Energies are electronic, with no zero-point energy unless they say so. The slab is Ru64, with its lowest 32 atoms held, in a cell of 1.02 nm² by 25 Å, with a dipole correction. Its k-mesh is 2×2 shifted for structures and 3×3 shifted for energies, which are extrapolated from a Gaussian smearing of 0.2 eV. Each energy had a search for lower electronic states. rev-vdW-DF2's also tested for a magnet, and the other methods have spin only where it found one. Wavenumbers are with the slab held still, so by the reduced mass the stretch of a bond to one of its atoms is too low, by up to about half where that atom is much the lighter. Reactants and products are each at their lowest found, and apart, from runs that aren't among those timed here. Atoms count as bonded within 1.22 times the sum of their covalent radii plus 0.1 Å, and hollows of different stacking aren't told apart.", "search": "The learned potential PET-MAD began 18 scans and 40 guesses with the bonds half made, and refined the lowest, which it also tried at 24 other places. Another learned potential climbed from 32 copies of the lowest tops. DFT tried 4 of the lowest paths, and a lower one may exist. Moves between sites and conformers are taken to be faster than the step. One calculator jumped between all these structures, which is the likely cause of any warning on its trajectory's energy.", "known_errors": ["Against 15 barriers of small molecules on Ru, Rh, Ir and NiAl, derived from measurements (three are those of functionals that match molecular beams, one of them RPBE), the mean absolute error was 0.41 eV (46% of the mean size) in rev-vdW-DF2, 0.50 (55%) in r²SCAN+rVV10, 0.35 (39%) in optB88-vdW and 0.16 (18%) in RPBE. On average rev-vdW-DF2 put the 7 from the gas 0.56 eV (77%) too low, the 5 splittings on the surface 0.29 eV (31%) too low and the 3 recombinations 0.28 eV (22%) too high. In rev-vdW-DF2, 29 differences between them of over 0.2 eV (0.87 on average) were 58% off, and 86% had the right sign. So rev-vdW-DF2 missed our pass mark (0.2 eV and 25%, with differences under 50% off and 85% right in sign). RPBE met it. Trends between faces are barely tested. No measured case had a halogen, a precursor or a large ligand, or was on Mo or a silicide.", "A random 162 steps were searched again on PET-MAD alone, about three times as hard and from another seed. In rev-vdW-DF2 its top was over 0.1 eV lower (about 14% of a typical barrier) in 24, and that much higher in 11. Only 10 of the lower ones were converged saddles that lead to the products, and those were at most 0.5 eV lower.", "As a test of the program alone, VASP made r²SCAN+rVV10 single points on the same structures for 1099 steps of smaller fragments without spin. Its barriers differed from our DFT code's by a mean 0.004 eV (0.6% of their mean size), and by at most 0.03."], "outcome": "The top is a saddle that was converged on DFT's forces, with a negative curvature along its mode. DFT relaxations from its two sides gave the structures before and after it. Those could stop at 0.05 eV/Å, so either may be a shelf and no true minimum.", "top_above_the_reactants_eV": {"rev-vdW-DF2": 0.74, "r²SCAN+rVV10": 0.78, "optB88-vdW": 0.78, "RPBE": 0.85, "range": "0.11 eV, 14% of their mean size (0.04 eV without RPBE)"}, "reaction_energy_eV": {"rev-vdW-DF2": 0.34, "r²SCAN+rVV10": 0.34, "optB88-vdW": 0.39, "RPBE": 0.43, "range": "0.09 eV, 24% of their mean size (0.05 eV without RPBE)", "signs": "agree"}, "rates": {"about": "By transition-state theory, at kT/h over the highest in free energy of the top and the two sides, with no tunnelling, diffusion or count of equivalent paths. Where two fragments meet, a constant is per site, and is to be multiplied by both coverages. The adsorbate's atoms vibrate harmonically on a rigid slab, with imaginary modes and those under 50 cm⁻¹ raised to that, which understates the entropy of what is loosely bound.", "°C": [200, 300, 400], "forward": {"rev-vdW-DF2_zero_point_change_to_the_top_eV": -0.05, "rev-vdW-DF2_prefactor_over_the_top_at_300_°C_per_s": "4.9e+12", "log10_rate_constant_per_s": {"rev-vdW-DF2": [5.3, 6.6, 7.6], "r²SCAN+rVV10": [4.8, 6.2, 7.2], "optB88-vdW": [4.8, 6.2, 7.2], "RPBE": [4.0, 5.6, 6.7], "range": [1.3, 1.0, 0.9], "range_without_RPBE": [0.5, 0.4, 0.4]}}, "backward": {"rev-vdW-DF2_zero_point_change_to_the_top_eV": 0.01, "rev-vdW-DF2_prefactor_over_the_top_at_300_°C_per_s": "2.4e+12", "log10_rate_constant_per_s": {"rev-vdW-DF2": [8.1, 8.8, 9.3], "r²SCAN+rVV10": [7.6, 8.5, 9.0], "optB88-vdW": [8.2, 8.9, 9.4], "RPBE": [7.8, 8.6, 9.1], "range": [0.6, 0.4, 0.4], "range_without_RPBE": [0.6, 0.4, 0.4]}}}, "in_rev-vdW-DF2": {"apart": {"Si(CH3)2(OH)*": "Si to 3 Ru; O to 1 Ru", "Si(CH3)2*": "Si to 3 Ru", "OH*": "O to 3 Ru"}, "along_the_path": {"before": {"eV_against_the_top_on_the_structures_mesh": -0.76, "parting_Si5–O10_Å": 1.76, "bonded": "Si to 3 Ru; O to 1 Ru"}, "top": {"eV_against_the_top_on_the_structures_mesh": 0.0, "parting_Si5–O10_Å": 2.35, "bonded": "Si to 3 Ru; O to 2 Ru"}, "after": {"eV_against_the_top_on_the_structures_mesh": -0.03, "parting_Si5–O10_Å": 2.73, "bonded": "Si to 3 Ru; O to 2 Ru"}}, "at_the_top": {"bonds_to_the_slab_Å": {"Si5–Ru(s)": [2.38, 2.5, 2.66], "O10–Ru(s)": [2.18, 2.23]}, "own_bonds_Å": {"C1–Si5": 1.92, "Si5–C6": 1.88}, "bader_charge_e": -0.02, "bader_charges_e": {"C1": -0.72, "Si5": 1.79, "C6": -0.7, "O10": -1.07}, "work_function_eV": {"clean": 5.3, "with_it": 4.48}, "d_band_centre_of_the_bonded_atoms_when_clean_eV": -1.46, "largest_move_of_a_slab_atom_Å": 0.12, "wavenumbers_cm-1": "106i 77 99 123 134 161 191 215 238 289 305 376 596 628 653 675 703 714 734 819 1216 1262 1292 1383 1394 1398 2541 2931 2951 3006 3027 3031 3515", "structure_Å": "C1 0.00 0.00 2.59; H2 -0.74 -0.53 1.91; H3 -0.60 0.79 3.06; H4 0.28 -0.78 3.32; Si5 1.62 0.81 1.96; C6 2.59 1.21 3.53; H7 2.04 1.97 4.09; H8 3.58 1.61 3.28; H9 2.70 0.31 4.16; O10 2.29 -1.44 1.83; H11 3.09 -1.82 2.24; Ru(s) 0.08 -0.20 0.04; Ru(s) 2.89 -0.26 0.09; Ru(s) 1.48 2.21 0.04; Ru(s) 1.53 -2.54 0.05"}}, "run_times": ["a search for a fragment's poses with the learned potential PET-MAD (75 atoms): 398 s on 16 vCPUs (AMD EPYC).", "a search for a step's saddles with the learned potential PET-MAD (75 atoms): 1,273 s on 16 vCPUs (Intel Xeon).", "rev-vdW-DF2 search for a saddle and its ends in our DFT code, with the learned potential PET-MAD choosing the steps, 2 runs (75 atoms): 289 to 792 s each on 16 vCPUs (AMD EPYC).", "rev-vdW-DF2 relaxation of a slab in our DFT code (64 atoms): 29 s on 16 vCPUs (AMD EPYC).", "rev-vdW-DF2 single point on a slab in our DFT code, with a search for lower electronic states, 3 runs (64 to 75 atoms): 18 to 1,087 s each on 16 vCPUs (AMD EPYC, Intel Xeon).", "r²SCAN+rVV10 single point on a slab in our DFT code, with a search for lower electronic states, 2 runs (64 to 75 atoms): 115 to 253 s each on 16 vCPUs (AMD EPYC, Intel Xeon).", "optB88-vdW single point on a slab in our DFT code, with a search for lower electronic states, 2 runs (64 to 75 atoms): 35 to 59 s each on 16 vCPUs (AMD EPYC, Intel Xeon).", "RPBE single point on a slab in our DFT code, with a search for lower electronic states, 2 runs (64 to 75 atoms): 31 to 40 s each on 16 vCPUs (AMD EPYC).", "searches for saddles and their ends with a learned potential, and not DFT (75 atoms): 35 s on one shared H100.", "rev-vdW-DF2 force constants of an adsorbate by finite differences in our DFT code, 2 runs (75 atoms): 1,144 to 2,095 s each on 16 vCPUs (Intel Xeon)."]}